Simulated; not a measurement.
{"formula": "Pd5CdP", "space_group": "P4/mmm", "property": "relaxed structure and formation energy", "method": {"name": "r²SCAN", "program": "dft", "known_error": "On alloys and other crystals with few anions or none in our tests, it missed measured formation enthalpies by 0.05 eV per atom and volumes by 1.5% on average. Its competing phases and elements may have used one too. Put on one zero, their energies agreed within 0.13 meV per atom in nine of ten, but about one magnetic run in fifty ended in another state."}, "notes": ["A learned potential took the relaxation's first steps, and DFT finished it. No distortion of lower symmetry was looked for, except any that an order of spins or orbitals brings, so the crystal may be unstable against one.", "The hull is built from a list of measured and predicted phases of these elements, in the same method. Most of those were relaxed by a learned potential and then loosely by DFT, which in a few left the potential's cell as it was.", "In our tests the cohesive energies of 22 transition metals missed by 0.4 eV per atom on average, and a compound carries its elements' errors in proportion.", "The states at the Fermi level are averaged over about 0.1 eV.", "A label such as Pd1 counts that element's sites, in the structure's order.", "Our list of phases has no other structure of this formula, so none was compared."], "structure": {"cell": {"a": 3.936, "c": 6.996}, "sites": [["Pd", "1a", 0, 0, 0], ["Pd", "4i", 0, 0.5, 0.3006], ["Cd", "1c", 0.5, 0.5, 0], ["P", "1b", 0, 0, 0.5]], "relaxed_in": "r²SCAN", "before_relaxation": {"source": "a calculated one from the Materials Project", "space_group": "P4/mmm", "cell": {"a": 3.942, "c": 7.01}, "sites": [["Pd", "1a", 0, 0, 0], ["Pd", "4i", 0, 0.5, 0.3007], ["Cd", "1c", 0.5, 0.5, 0], ["P", "1b", 0, 0, 0.5]]}}, "values": {"formation_energy_eV_per_atom": -0.493, "energy_above_hull_meV_per_atom": 0, "cohesive_energy_eV_per_atom": 4.06, "band_gap_eV": 0.0, "states_at_fermi_level_per_eV_per_atom": 0.3, "unenhanced_sommerfeld_coefficient_mJ_per_K2_per_mol_of_atoms": 0.7, "density_g_per_cm3": 10.35, "volume_Å3_per_atom": 15.48, "magnetic_order": "none", "dimensions_of_bonding": 3, "is_polar": false, "nearest_neighbours_Å": {"Pd–P": 2.41, "Pd–Cd": 2.78}, "neighbours": {"Pd1": "4 Cd at 2.78 Å and 8 Pd at 2.88 Å [cuboctahedron]", "Pd2": "2 P at 2.41 Å (109° apart), 7 Pd (4 at 2.78, 1 at 2.79 and 2 at 2.88 Å) and 2 Cd at 2.88 Å", "Cd": "12 Pd (4 at 2.78 and 8 at 2.88 Å) [cuboctahedron]", "P": "8 Pd at 2.41 Å [PPd₈ cube]"}, "shortest_distances_of_other_pairs_Å": {"Cd–Cd": 3.94}, "lowest_mixture_of_other_formulas": [{"formula": "Pd21Cd2P6", "space_group": "Fm-3m", "share_of_atoms": 0.691, "formation_energy_eV_per_atom": -0.511, "structure_is_from": "Alexandria"}, {"formula": "Pd2Cd", "space_group": "Pnma", "share_of_atoms": 0.214, "formation_energy_eV_per_atom": -0.369, "structure_is_by_analogy": true}, {"formula": "Pd3Cd", "space_group": "I4/mmm", "share_of_atoms": 0.095, "formation_energy_eV_per_atom": -0.3, "structure_is_from": "the Materials Project"}], "energy_above_that_mixture_meV_per_atom": -32}, "notes_on_the_results": {"notes": ["The formation energy is relative to fcc Pd (ferromagnetic in r²SCAN, unlike the real metal; the moments lower it by about 10 meV per atom), hcp Cd and black P (measured enthalpies start from red P or else from white P, which lies higher).", "The relaxed crystal is itself among the listed phases, one from the Materials Project, and the Materials Project or the COD lists a sample in its space group.", "No lower state came from starting with parallel spins."]}, "run_times": {"relaxation_and_ground_state": ["r²SCAN single point, 5 runs (7 atoms): from 5 s (294 k-points, light settings) to 10 s (810 k-points) on 4 vCPUs (AMD EPYC), summing to 38 s.", "r²SCAN relaxation (7 atoms, 384 k-points, 4 steps): 12 s on 4 vCPUs (AMD EPYC).", "r²SCAN single point with band energies (7 atoms, 392 k-points, bands at 205 k-points): 14 s on 4 vCPUs (AMD EPYC).", "Together these used 4.3 vCPU-minutes."]}}